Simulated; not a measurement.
{"formula": "Ca2LaS3", "space_group": "Immm", "property": "orbital make-up of the electronic states", "method": {"name": "r²SCAN, with Löwdin's projections of the states", "program": "our DFT code", "known_error": "In our tests on 61 crystals, our DFT code and VASP agreed within 0.05 eV on a centre and 1 point on a share nine times in ten, but another choice of orbitals often changes a share by 10 to 60% of itself, and typically moves a centre by 0.1 eV, or by 0.3 for an early metal's d and 0.7 for a metal's p."}, "notes": ["Our DFT code projects the states on free atoms' orbitals, made orthogonal by Löwdin's method, and our own script averages over energy, so counts and shares are approximate.", "A shell's centre is the mean energy of the middle 80% of its filled states, over all its element's atoms, and its marks are the means around their 10% and 90% points. Its count includes its share of the bonds, so a formally empty shell has one too.", "Energies are from the Fermi level, and states are counted down to −12 eV, or −17 for La 5d and S 3p. A shell may have gaps between its marks, so its centre is a mean and needn't be a level. Weight in a distant band can pull a mark far out, and the centre too.", "Densities of states are of both spins, and are converged to about 5%, except beside narrow peaks and in dips. Those at the Fermi level are averaged over about 0.1 eV, so beside a steep edge they take in its tail.", "The rest of the states lies in shells that aren't named, such as most elements' outer s, or in no orbital, as between the atoms. Most metals' empty p shells aren't projected on, so their neighbours' counts and shares take in part of that weight.", "The empty d shell of Ca is projected on for the shares, and not for the counts.", "The d shells of Ca and La are wide enough to take in part of the neighbours' states, so their weight in the filled states and at the Fermi level can be too high.", "The f shell of La is empty in the free atom, so its count is mixed in from other states, and its weight in the filled states and at the Fermi level depends much on the projection."], "structure": {"cell": {"a": 4.054, "b": 5.774, "c": 12.266}, "sites": [["Ca", "4i", 0, 0, 0.3329], ["La", "2a", 0, 0, 0], ["S", "2d", 0.5, 0, 0.5], ["S", "4j", 0.5, 0, 0.1725]], "relaxed_in": "r²SCAN", "starting_structure": "a calculated one from the Alexandria database"}, "values": {"filled_shells": {"La 5d": {"electrons_per_atom": 2.2, "centre_eV": null, "lower_mark_eV": null, "upper_mark_eV": -0.2}, "La 4f": {"electrons_per_atom": 0.2, "centre_eV": -3.61, "lower_mark_eV": -5.0, "upper_mark_eV": -0.2}, "S 3p": {"electrons_per_atom": 5.1, "centre_eV": -4.57, "lower_mark_eV": -5.5, "upper_mark_eV": -3.9}}, "states_at_the_fermi_level_per_eV_per_atom": 0.32, "mean_states_per_eV_per_atom_in_ranges_from_the_fermi_level": {"−1.5 to 0 eV": 0.11, "−0.3 to 0 eV": 0.27, "0 to 0.3 eV": 0.36, "0 to 1.5 eV": 0.89}, "shares_at_the_fermi_level_percent": {"La 5d": 52, "Ca 3d": 30, "S 3p": 7, "La 4f": 6, "the rest": 5}, "states_at_the_fermi_level_per_eV_per_atom_of_its_element": {"Ca 3d": 0.28, "La 5d": 1.0, "La 4f": 0.11, "S 3p": 0.042}}, "ground_state": {"method": "r²SCAN", "program": "our DFT code", "energy_above_hull_meV_per_atom": 58, "magnetic_order": "none"}, "notes_on_the_results": {"notes": ["Part of La 5d lies far down, among the s bands, which pull its lower mark down to −11.8 eV, and can pull its centre too, which comes out at −4.26 eV, so neither is given as a value.", "Within 1.5 eV of the Fermi level the density of states, per eV and atom and averaged over about 0.1 eV, is highest (3.87) at the upper end of that range. Unaveraged, it is under 0.002, as in a gap or a very light band, from about −3.33 to −1.03 eV."]}, "run_times": {"this_property": ["Our DFT code, r²SCAN single point with density of states, 2 runs (6 atoms, 9×9×9 k-mesh, 17×17×17 k-mesh for the density of states): 17 to 22 s each on 16 vCPUs (AMD EPYC).", "Of these, the runs added for the analysis of the shells (methods run: r²SCAN) used 5.9 vCPU-minutes.", "Of these, the runs added for the analysis of the Fermi level (methods run: r²SCAN) used 4.5 vCPU-minutes.", "A calculation may also rest on runs that weren't added for it."]}}